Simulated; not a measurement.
{"formula": "AlSnS2", "space_group": "P3m1", "property": "orbital make-up of the electronic states", "method": {"name": "r²SCAN+rVV10, with Löwdin's projections of the states", "program": "our DFT code", "known_error": "In our tests on 61 crystals, our DFT code and VASP agreed within 0.05 eV on a centre and 1 point on a share nine times in ten, but another choice of orbitals often changes a share by 10 to 60% of itself, and typically moves a centre by 0.1 eV, or by 0.3 for an early metal's d and 0.7 for a metal's p."}, "notes": ["Our DFT code projects the states on free atoms' orbitals, made orthogonal by Löwdin's method, and our own script averages over energy, so counts and shares are approximate.", "A shell's centre is the mean energy of the middle 80% of its filled states, over all its element's atoms, and its marks are the means around their 10% and 90% points. Its count includes its share of the bonds, so a formally empty shell has one too.", "Energies are from the Fermi level, and states are counted down to −17 eV. A shell may have gaps between its marks, so its centre is a mean and needn't be a level. Weight in a distant band can pull a mark far out, and the centre too.", "Densities of states are of both spins, and are converged to about 5%, except beside narrow peaks and in dips. Those at the Fermi level are averaged over about 0.1 eV, so beside a steep edge they take in its tail.", "The rest of the states lies in shells that aren't named, such as most elements' outer s, or in no orbital, as between the atoms.", "These states are calculated without spin–orbit coupling, which would split Sn 5p."], "structure": {"cell": {"a": 3.46, "c": 7.983}, "sites": [["Al", "1a", 0, 0, 0], ["Sn", "1b", "1/3", "2/3", 0.4933], ["S", "1b", "1/3", "2/3", 0.1724], ["S", "1c", "2/3", "1/3", 0.8415]], "relaxed_in": "r²SCAN+rVV10", "starting_structure": "a calculated one from the Alexandria database"}, "values": {"filled_shells": {"Al 3p": {"electrons_per_atom": 1.7, "centre_eV": null, "lower_mark_eV": null, "upper_mark_eV": -1.9}, "Sn 5s": {"electrons_per_atom": 1.7, "centre_eV": -6.09, "lower_mark_eV": -8.8, "upper_mark_eV": -1.6}, "Sn 5p": {"electrons_per_atom": 1.9, "centre_eV": -2.96, "lower_mark_eV": null, "upper_mark_eV": -0.5}, "S 3p": {"electrons_per_atom": 4.7, "centre_eV": -2.78, "lower_mark_eV": -5.8, "upper_mark_eV": -0.8}}, "states_at_the_fermi_level_per_eV_per_atom": 0.13, "mean_states_per_eV_per_atom_in_ranges_from_the_fermi_level": {"−1.5 to 0 eV": 0.64, "−0.3 to 0 eV": 0.14, "0 to 0.3 eV": 0.12, "0 to 1.5 eV": 0.13}, "shares_at_the_fermi_level_percent": {"Sn 5p": 59, "S 3p": 20, "Sn 5s": 15, "Al 3p": 2, "the rest": 5}, "states_at_the_fermi_level_per_eV_per_atom_of_its_element": {"Al 3p": 0.01, "Sn 5s": 0.08, "Sn 5p": 0.31, "S 3p": 0.052}}, "ground_state": {"method": "r²SCAN+rVV10", "program": "our DFT code", "energy_above_hull_meV_per_atom": 79, "magnetic_order": "none"}, "notes_on_the_results": {"notes": ["Part of Al 3p lies far down, among the s bands, which pull its lower mark down to −13.5 eV, and can pull its centre too, which comes out at −7.13 eV, so neither is given as a value.", "Part of Sn 5p lies far down, among the s bands, which pull its lower mark down to −8.7 eV, so that isn't given as a value.", "Within 1.5 eV of the Fermi level the density of states, per eV and atom and averaged over about 0.1 eV, is highest (0.95) at −1.10 eV. Within 1.5 eV of the Fermi level it is lowest (0.12) at +0.25 eV."]}, "run_times": {"this_property": ["Our DFT code, r²SCAN+rVV10 single point with density of states (4 atoms, 720 k-points, 4,356-point k-mesh for the density of states): 9 s on 16 vCPUs (AMD EPYC)."]}}